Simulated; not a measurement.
{"formula": "Hf2AuAl", "space_group": "Amm2", "property": "electric field gradients and quadrupole couplings", "method": {"name": "r²SCAN", "program": "dft", "known_error": "These runs use's own PAW data, which differ from the ground state's."}, "notes": ["The gradients are for atoms at rest. Vzz is the tensor's principal value of largest size. A coupling is the size of eQVzz/h, for the isotope's tabulated quadrupole moment Q (Stone, IAEA, INDC(NDS)-0833, 2021). A site's number counts its element's sites in the structure's order.", "Spin–orbit coupling is left out, which can move the gradients at and beside Hf and Au. In our tests it moved some heavy elements' by next to nothing, and Bi's in Bi₂Se₃ by over half."], "caution": "Some of these results are doubtful; see the notes after them.", "structure": {"cell": {"a": 4.212, "b": 3.324, "c": 11.004}, "sites": [["Hf", "2a", 0, 0, 0], ["Hf", "2b", 0.5, 0, 0.3332], ["Au", "2a", 0, 0, 0.7345], ["Al", "2b", 0.5, 0, 0.5943]], "relaxed_in": "r²SCAN", "starting_structure": "a calculated one from the Alexandria database"}, "values": {"sites": {"Hf1": {"Vzz_1e21_V_per_m2": -18.8, "asymmetry": 0.42, "isotope": "177Hf", "quadrupole_coupling_size_MHz": 1530, "highest_NQR_line_MHz": 322}, "Hf2": {"Vzz_1e21_V_per_m2": -12.5, "asymmetry": 0.56, "isotope": "177Hf", "quadrupole_coupling_size_MHz": 1017, "highest_NQR_line_MHz": 211}, "Au": {"Vzz_1e21_V_per_m2": 37.5, "asymmetry": 0.05, "Vzz_axis": "along b", "isotope": "197Au", "quadrupole_coupling_size_MHz": 496, "highest_NQR_line_MHz": 248}, "Al": {"Vzz_1e21_V_per_m2": 2.86, "asymmetry": 0.16, "isotope": "27Al", "quadrupole_coupling_size_MHz": 10.1, "highest_NQR_line_MHz": 3.02}}}, "ground_state": {"method": "r²SCAN", "program": "dft", "energy_above_hull_meV_per_atom": 53, "magnetic_order": "none"}, "notes_on_the_results": {"notes": ["By Löwdin's projections in the DFT code, Au's d orbitals hold 9.47 electrons, and dxy + dx²−y² − (dxz + dyz)/2 − dz² is −0.06, with z along the axis of Vzz. These counts move charge from anions to cations, so they compare only between sites with like neighbours, and to about 0.03 electron. A positive imbalance makes Vzz more positive, but uneven p orbitals, which aren't counted, often outweigh it.", "The gradient at Au is less sure than the known error says. Those of linear gold(I) were 11 to 38% too small, and those of square-planar gold(III) up to 1.9 mm/s off, most of all where the measured one is near zero.", "At Hf1, Hf2 and Al, a coarser mesh of k-points may change the gradient by up to a quarter, or by 0.04 × 10²¹ V/m² where it is small."]}, "run_times": {"this_property": ["r²SCAN single point with electric field gradients (4 atoms, 13,440 k-points): 39 s on 16 vCPUs (Intel Xeon).", "r²SCAN single point with electric field gradients on a coarser k-mesh as a check (4 atoms, 5,400 k-points): 51 s on 4 vCPUs (Intel Xeon).", "r²SCAN single point (4 atoms, 3,000 k-points): 91 s on 4 vCPUs (Intel Xeon).", "Together these used 20 vCPU-minutes."]}}